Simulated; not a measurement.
{"material": "Nb on H-terminated diamond(111)", "family": "contacts to diamond", "design": {"semiconductor": "diamond", "face": "(111)", "contact": "Nb", "termination": "H"}, "name": "Nb on H-terminated diamond(111)", "semiconductor": "diamond", "semiconductor_face": "(111)", "contact": "Nb", "contact_structure": "bcc", "contact_space_group": "Im-3m", "spin": "none, so any magnetic order is left out", "terminating_element": "H", "segregated_element": null, "method": "Periodic cells of alternating semiconductor and contact, each with two interfaces and its own orientation of the contact, which takes the strain. The learned potential PET-MAD chose each cell's endings and arrangement. Our DFT code then relaxed all but the semiconductor's middle in r²SCAN (PAW, 480 eV). A barrier joins r²SCAN's Fermi level to the bulk's HSE06 band edges through the electrostatic potential in that middle, with spin–orbit coupling in the valence edge. It and the interface energy are means of the cell's two interfaces. The interface energy is against the bulk semiconductor and the strained contact, whose strain energy is the learned potential's, at the chemical potentials given, which are in the middle of any range that is left free, and against the pure element for any added atoms. That with no reservoir has each cell at the potentials that favour it least, of those that the two crystals allow. A relaxation has settled once its forces are under 0.12 eV/Å and the next step promises under 0.03 eV, or once they are under 0.35 eV/Å and two steps have gained under 0.03 eV.", "check_against_measurements": {"summary": "This method failed its comparison with measurements on such contacts. Against published hole barriers of 38 contacts on bare or terminated diamond, it was 0.62 eV off (root mean square), and 0.31 eV too high on average. The difference between two contacts or terminations was 0.66 eV off, which ties with the 0.67 eV of predicting none. Compounds and interface energies are unchecked. That comparison came before terminated faces were made to keep their order, and a rerun of most of those cases was no better. The calculated gap is 5.30 eV, against a measured 5.47 (as quoted by Baumann and Nemanich, Journal of Applied Physics 83, 2072, 1998). So these values are this method's, and aren't known to be a real contact's.", "properties": {}}, "notes": ["every interface is clean and at 0 K; the search lets the outer 3 to 4 Å of each crystal mix, which for a reactive metal can take up most or all of the contact, as that may be only 11 Å thick", "the search is short and can miss the lowest arrangement, and the barriers have no image lowering or band bending", "the k-mesh is shifted to leave out the zone's centre, so states at a band's very edge aren't sampled; a negative barrier means that the Fermi level lies in the band, and its size is rough", "VASP supplied the band edges' small steps from the k-mesh to the true extrema, and the spin–orbit shift", "each face has one terminating atom for each of its outer atoms, and the search favoured arrangements that keep that layer on it under the contact"], "caution": "Some of these results are doubtful; see the notes after them.", "electron_barrier_eV": 4.75, "hole_barrier_eV": 0.55, "hse06_band_gap_eV": 5.3, "interface_energy_J_per_m2": 1.18, "interface_energy_with_no_reservoir_J_per_m2": 1.18, "values_are": "means over the cells", "cells_without_a_result": 0, "barrier_standard_error_eV": 0.08, "barrier_standard_error_is": "from the 0.14 eV by which such a contact's cells usually scatter", "chemical_potentials_against_the_elements_eV": {"C": 0.0, "Nb": 0.0}, "cells": [{"contact_face": "(110)", "contact_strains_percent": [6.4, 0.4], "area_angstrom2": 49.4, "formula": "C198H18Nb36", "electron_barrier_eV": 4.74, "hole_barrier_eV": 0.56, "interface_energy_J_per_m2": 1.26, "k_mesh": [4, 4, 1], "largest_force_eV_per_angstrom": 0.176, "relaxation_settled": true, "thickest_mixed_layer_angstrom": 0.0, "contact_atoms": 36, "contact_atoms_over_3.6_angstrom_from_the_semiconductors": 36, "structure_from_the_learned_potential": {"lattice_angstrom": [[-1.259, 6.541, 0.0], [-7.553, 0.0, 0.0], [2.268, 1.791, 40.961]], "species": ["Nb", "Nb", "Nb", "Nb", "Nb", "Nb", "Nb", "Nb", "Nb", "Nb", "Nb", "Nb", "H", "H", "H", "H", "H", "H", "H", "H", "H", "C", "C", "C", "C", "C", "C", "C", "C", "C", "C", "C", "C", "C", "C", "C", "C", "C", "C", "C", "C", "C", "C", "C", "C", "C", "C", "C", "C", "C", "C", "C", "C", "C", "C", "C", "C", "C", "C", "C", "C", "C", "C", "C", "C", "C", "C", "C", "C", "C", "C", "C", "C", "C", "C", "C", "C", "C", "C", "C", "C", "C", "C", "C", "C", "C", "C", "C", "C", "C", "C", "C", "C", "C", "C", "C", "C", "C", "C", "C", "C", "C", "C", "C", "C", "C", "C", "C", "C", "C", "C", "C", "C", "C", "C", "C", "C", "C", "C", "C", "C", "C", "C", "C", "C", "C", "C", "C", "C", "C", "C", "C", "C", "C", "C", "C", "C", "C", "C", "C", "C", "C", "C", "C", "C", "C", "C", "C", "C", "C", "C", "C", "C", "C", "C", "C", "C", "C", "C", "C", "C", "C", "C", "C", "C", "C", "C", "C", "C", "C", "C", "C", "C", "C", "C", "C", "C", "C", "C", "C", "C", "C", "C", "C", "C", "C", "C", "C", "C", "C", "C", "C", "C", "C", "C", "C", "C", "C", "C", "C", "C", "C", "C", "C", "C", "C", "C", "C", "C", "C", "C", "C", "C", "C", "C", "C", "C", "C", "C", "H", "H", "H", "H", "H", "H", "H", "H", "H", "Nb", "Nb", "Nb", "Nb", "Nb", "Nb", "Nb", "Nb", "Nb", "Nb", "Nb", "Nb", "Nb", "Nb", "Nb", "Nb", "Nb", "Nb", "Nb", "Nb", "Nb", "Nb", "Nb", "Nb"], "cartesian_positions_angstrom": [[-2.432, 2.344, -17.065], [-3.061, 5.615, -17.066], [-7.888, 4.524, -17.066], [-4.529, 0.164, -17.065], [-7.258, 1.254, -17.066], [-5.16, 3.434, -17.065], [-5.462, 5.072, -14.952], [-4.832, 1.803, -14.952], [-8.2, 6.16, -14.951], [-2.739, 3.981, -14.946], [-7.576, 2.886, -14.949], [-2.104, 0.71, -14.943], [-2.508, 4.366, -11.601], [0.005, 0.003, -11.605], [-6.29, 2.179, -11.601], [-1.248, 2.171, -11.608], [-3.778, 6.55, -11.605], [-3.779, 2.194, -11.606], [-7.547, 4.368, -11.604], [-5.031, 0.009, -11.604], [-5.023, 4.369, -11.6], [-2.51, 4.367, -10.498], [-3.774, 6.547, -10.503], [-1.253, 2.179, -10.506], [-1.252, 6.545, -10.502], [-7.547, 4.363, -10.502], [-6.29, 2.184, -10.499], [-6.294, 6.542, -10.501], [-3.77, 2.186, -10.504], [-5.028, 4.363, -10.498], [-1.25, 5.094, -10.017], [-1.253, 0.727, -10.017], [-6.29, 0.733, -10.016], [-7.549, 2.909, -10.017], [-3.771, 5.093, -10.015], [-2.508, 2.912, -10.016], [-3.775, 0.731, -10.016], [-6.288, 5.089, -10.012], [-5.031, 2.91, -10.018], [-2.516, 2.909, -8.473], [-1.257, 5.085, -8.473], [-3.774, 5.087, -8.469], [-3.776, 0.728, -8.471], [-1.261, 0.728, -8.473], [-6.291, 0.731, -8.472], [-5.035, 2.908, -8.474], [-7.552, 2.905, -8.472], [-6.293, 5.088, -8.469], [-2.513, 5.816, -7.96], [-7.554, 5.816, -7.961], [-3.775, 3.63, -7.959], [-1.257, 3.633, -7.957], [-5.035, 5.817, -7.961], [-7.554, 1.451, -7.959], [-2.519, 1.458, -7.958], [-6.294, 3.634, -7.96], [-5.032, 1.457, -7.957], [-2.518, 5.817, -6.418], [-1.26, 3.634, -6.416], [-7.553, 5.814, -6.419], [-2.519, 1.456, -6.416], [-5.036, 1.454, -6.415], [-5.032, 5.815, -6.419], [-3.776, 3.637, -6.418], [-6.295, 3.633, -6.417], [-7.553, 1.45, -6.416], [-5.036, 4.361, -5.907], [-3.778, 2.184, -5.905], [-2.518, 4.364, -5.904], [-1.257, 2.18, -5.905], [-1.259, 6.538, -5.904], [-3.776, 6.544, -5.904], [-7.553, 4.36, -5.905], [-6.292, 6.539, -5.904], [-6.297, 2.18, -5.904], [-2.516, 0.002, -4.365], [-2.516, 4.365, -4.364], [-5.035, 4.364, -4.368], [-1.259, 2.182, -4.366], [-6.293, 2.181, -4.366], [-3.776, 2.181, -4.366], [-5.033, 0.002, -4.364], [-7.551, 4.361, -4.367], [-7.552, 0.003, -4.364], [-5.034, 2.91, -3.855], [-6.294, 5.087, -3.856], [-6.292, 0.729, -3.853], [-2.518, 2.911, -3.854], [-3.777, 5.088, -3.854], [-3.775, 0.73, -3.852], [-7.552, 2.909, -3.856], [-1.253, 5.089, -3.856], [-1.257, 0.73, -3.853], [-5.036, 2.907, -2.313], [-6.294, 5.088, -2.313], [-6.294, 0.727, -2.313], [-2.518, 2.907, -2.313], [-3.777, 5.088, -2.313], [-3.777, 0.727, -2.313], [-7.553, 2.907, -2.313], [-1.259, 5.088, -2.313], [-1.259, 0.727, -2.313], [-3.777, 3.634, -1.799], [-5.036, 5.814, -1.799], [-5.036, 1.454, -1.799], [-1.259, 3.634, -1.799], [-2.518, 5.814, -1.799], [-2.518, 1.454, -1.799], [-6.294, 3.634, -1.799], [-7.553, 5.814, -1.799], [-7.553, 1.454, -1.799], [-3.777, 3.634, -0.257], [-5.036, 5.814, -0.257], [-5.036, 1.454, -0.257], [-1.259, 3.634, -0.257], [-2.518, 5.814, -0.257], [-2.518, 1.454, -0.257], [-6.294, 3.634, -0.257], [-7.553, 5.814, -0.257], [-7.553, 1.454, -0.257], [-2.518, 4.361, 0.257], [-3.777, 6.541, 0.257], [-3.777, 2.18, 0.257], [-7.553, 4.361, 0.257], [-1.259, 6.541, 0.257], [-1.259, 2.18, 0.257], [-5.036, 4.361, 0.257], [-6.294, 6.541, 0.257], [-6.294, 2.18, 0.257], [-2.518, 4.361, 1.799], [-3.777, 6.541, 1.799], [-3.777, 2.18, 1.799], [-7.553, 4.361, 1.799], [-1.259, 6.541, 1.799], [-1.259, 2.18, 1.799], [-5.036, 4.361, 1.799], [-6.294, 6.541, 1.799], [-6.294, 2.18, 1.799], [-1.259, 5.088, 2.313], [-1.259, 0.727, 2.313], [-2.518, 2.907, 2.313], [-6.294, 5.088, 2.313], [-6.294, 0.727, 2.313], [-7.553, 2.907, 2.313], [-3.777, 5.088, 2.313], [-3.777, 0.727, 2.313], [-5.036, 2.907, 2.313], [-1.261, 5.088, 3.855], [-1.259, 0.724, 3.854], [-2.517, 2.91, 3.854], [-6.294, 5.087, 3.854], [-6.297, 0.725, 3.856], [-7.555, 2.904, 3.853], [-3.778, 5.087, 3.855], [-3.775, 0.731, 3.854], [-5.035, 2.909, 3.854], [-3.777, 3.634, 4.368], [-6.297, 3.632, 4.367], [-1.257, 3.634, 4.368], [-5.036, 5.818, 4.366], [-7.555, 1.453, 4.371], [-7.553, 5.812, 4.367], [-2.52, 5.814, 4.37], [-2.515, 1.456, 4.371], [-5.037, 1.454, 4.366], [-3.779, 3.635, 5.906], [-5.037, 5.815, 5.905], [-7.551, 1.451, 5.91], [-1.256, 3.635, 5.907], [-2.52, 5.812, 5.91], [-6.295, 3.637, 5.906], [-7.552, 5.816, 5.906], [-5.036, 1.456, 5.906], [-2.519, 1.455, 5.911], [-7.552, 4.364, 6.419], [-3.777, 2.183, 6.423], [-2.518, 4.357, 6.42], [-6.294, 6.543, 6.422], [-5.036, 4.363, 6.419], [-3.779, 6.541, 6.421], [-1.259, 6.538, 6.424], [-6.295, 2.184, 6.423], [-1.258, 2.181, 6.42], [-7.552, 4.36, 7.96], [-2.52, 4.362, 7.961], [-5.034, 4.359, 7.961], [-3.775, 2.181, 7.964], [-6.299, 6.54, 7.964], [-3.778, 6.54, 7.964], [-1.264, 6.538, 7.966], [-1.262, 2.18, 7.962], [-6.294, 2.183, 7.966], [-2.518, 2.91, 8.481], [-3.777, 5.087, 8.481], [-3.78, 0.727, 8.477], [-6.293, 5.085, 8.474], [-7.556, 2.907, 8.476], [-1.262, 0.728, 8.48], [-6.298, 0.727, 8.479], [-1.259, 5.082, 8.477], [-5.032, 2.907, 8.48], [-3.776, 5.085, 10.025], [-3.78, 0.727, 10.022], [-6.296, 0.727, 10.023], [-1.264, 0.728, 10.022], [-1.258, 5.092, 10.021], [-2.513, 2.909, 10.027], [-7.551, 2.907, 10.021], [-5.034, 2.908, 10.022], [-6.292, 5.086, 10.019], [-2.523, 1.455, 10.507], [-1.254, 3.637, 10.507], [-7.549, 5.813, 10.508], [-5.035, 5.815, 10.502], [-3.775, 3.632, 10.512], [-7.557, 1.453, 10.504], [-2.518, 5.815, 10.508], [-5.037, 1.455, 10.51], [-6.294, 3.634, 10.508], [-7.546, 5.813, 11.61], [-5.039, 1.453, 11.612], [-1.259, 3.632, 11.608], [-3.768, 3.632, 11.614], [-2.526, 1.463, 11.609], [-5.033, 5.823, 11.604], [-7.554, 1.454, 11.606], [-2.517, 5.811, 11.609], [-6.295, 3.638, 11.61], [-7.722, 4.121, 14.936], [-7.09, 0.85, 14.937], [-2.888, 5.212, 14.933], [-4.98, 3.035, 14.94], [-2.25, 1.944, 14.936], [-5.615, 6.305, 14.941], [-7.403, 2.494, 17.058], [-8.034, 5.764, 17.058], [-5.305, 4.674, 17.057], [-4.675, 1.403, 17.058], [-1.947, 0.313, 17.057], [-2.576, 3.584, 17.058], [-7.09, 0.861, 19.341], [-2.265, 1.951, 19.34], [-4.992, 3.041, 19.34], [-7.72, 4.132, 19.341], [-2.894, 5.222, 19.34], [-5.622, 6.312, 19.34], [-7.403, 2.498, 21.612], [-2.577, 3.588, 21.612], [-5.306, 4.679, 21.612], [-8.033, 5.769, 21.612], [-1.948, 0.318, 21.612], [-4.676, 1.408, 21.612]]}, "structure_relaxed_in_r2scan": {"lattice_angstrom": [[-1.259, 6.541, 0.0], [-7.553, 0.0, 0.0], [2.276, 1.786, 40.73]], "species": ["Nb", "Nb", "Nb", "Nb", "Nb", "Nb", "Nb", "Nb", "Nb", "Nb", "Nb", "Nb", "H", "H", "H", "H", "H", "H", "H", "H", "H", "C", "C", "C", "C", "C", "C", "C", "C", "C", "C", "C", "C", "C", "C", "C", "C", "C", "C", "C", "C", "C", "C", "C", "C", "C", "C", "C", "C", "C", "C", "C", "C", "C", "C", "C", "C", "C", "C", "C", "C", "C", "C", "C", "C", "C", "C", "C", "C", "C", "C", "C", "C", "C", "C", "C", "C", "C", "C", "C", "C", "C", "C", "C", "C", "C", "C", "C", "C", "C", "C", "C", "C", "C", "C", "C", "C", "C", "C", "C", "C", "C", "C", "C", "C", "C", "C", "C", "C", "C", "C", "C", "C", "C", "C", "C", "C", "C", "C", "C", "C", "C", "C", "C", "C", "C", "C", "C", "C", "C", "C", "C", "C", "C", "C", "C", "C", "C", "C", "C", "C", "C", "C", "C", "C", "C", "C", "C", "C", "C", "C", "C", "C", "C", "C", "C", "C", "C", "C", "C", "C", "C", "C", "C", "C", "C", "C", "C", "C", "C", "C", "C", "C", "C", "C", "C", "C", "C", "C", "C", "C", "C", "C", "C", "C", "C", "C", "C", "C", "C", "C", "C", "C", "C", "C", "C", "C", "C", "C", "C", "C", "C", "C", "C", "C", "C", "C", "C", "C", "C", "C", "C", "C", "C", "C", "C", "C", "C", "C", "H", "H", "H", "H", "H", "H", "H", "H", "H", "Nb", "Nb", "Nb", "Nb", "Nb", "Nb", "Nb", "Nb", "Nb", "Nb", "Nb", "Nb", "Nb", "Nb", "Nb", "Nb", "Nb", "Nb", "Nb", "Nb", "Nb", "Nb", "Nb", "Nb"], "cartesian_positions_angstrom": [[-2.438, 2.346, -17.008], [-3.067, 5.616, -17.008], [-7.893, 4.527, -17.006], [-4.536, 0.166, -17.007], [-7.263, 1.256, -17.007], [-5.166, 3.436, -17.007], [-5.485, 5.071, -14.897], [-4.856, 1.801, -14.897], [-8.21, 6.161, -14.896], [-2.757, 3.98, -14.9], [-7.583, 2.89, -14.896], [-2.123, 0.71, -14.9], [-2.516, 4.365, -11.622], [0.0, 0.003, -11.621], [-6.293, 2.18, -11.621], [-1.259, 2.183, -11.622], [-3.776, 6.538, -11.622], [-3.775, 2.181, -11.623], [-7.552, 4.362, -11.624], [-5.036, 0.001, -11.619], [-5.033, 4.36, -11.624], [-2.516, 4.363, -10.517], [-3.776, 6.541, -10.516], [-1.259, 2.183, -10.517], [-1.258, 6.543, -10.515], [-7.553, 4.36, -10.519], [-6.293, 2.181, -10.516], [-6.294, 6.542, -10.514], [-3.776, 2.182, -10.518], [-5.034, 4.362, -10.519], [-1.257, 5.089, -10.032], [-1.259, 0.729, -10.032], [-6.294, 0.728, -10.03], [-7.553, 2.908, -10.032], [-3.776, 5.087, -10.032], [-2.518, 2.909, -10.032], [-3.776, 0.728, -10.032], [-6.294, 5.087, -10.032], [-5.034, 2.909, -10.032], [-2.516, 2.908, -8.48], [-1.257, 5.09, -8.48], [-3.775, 5.09, -8.48], [-3.775, 0.729, -8.481], [-1.259, 0.726, -8.48], [-6.293, 0.73, -8.478], [-5.034, 2.909, -8.48], [-7.552, 2.906, -8.48], [-6.293, 5.091, -8.48], [-2.516, 5.815, -7.967], [-7.552, 5.817, -7.967], [-3.775, 3.636, -7.968], [-1.257, 3.636, -7.968], [-5.033, 5.817, -7.968], [-7.554, 1.453, -7.967], [-2.517, 1.454, -7.967], [-6.294, 3.636, -7.97], [-5.034, 1.456, -7.968], [-2.519, 5.815, -6.425], [-1.257, 3.634, -6.426], [-7.551, 5.817, -6.425], [-2.517, 1.456, -6.425], [-5.036, 1.455, -6.425], [-5.034, 5.814, -6.425], [-3.776, 3.635, -6.425], [-6.295, 3.635, -6.427], [-7.552, 1.453, -6.425], [-5.036, 4.36, -5.912], [-3.777, 2.181, -5.912], [-2.516, 4.361, -5.912], [-1.257, 2.181, -5.911], [-1.259, 6.54, -5.912], [-3.777, 6.543, -5.912], [-7.553, 4.363, -5.911], [-6.292, 6.542, -5.912], [-6.295, 2.182, -5.911], [-2.519, 0.001, -4.368], [-2.519, 4.361, -4.369], [-5.035, 4.359, -4.368], [-1.259, 2.18, -4.368], [-6.295, 2.179, -4.368], [-3.777, 2.181, -4.369], [-5.035, -0.002, -4.368], [-7.555, 4.361, -4.368], [-7.554, -0.0, -4.369], [-5.037, 2.906, -3.854], [-6.295, 5.086, -3.855], [-6.294, 0.725, -3.855], [-2.518, 2.907, -3.855], [-3.777, 5.088, -3.854], [-3.778, 0.728, -3.855], [-7.554, 2.907, -3.855], [-1.26, 5.087, -3.855], [-1.259, 0.726, -3.854], [-5.036, 2.907, -2.313], [-6.294, 5.088, -2.313], [-6.294, 0.727, -2.313], [-2.518, 2.907, -2.313], [-3.777, 5.088, -2.313], [-3.777, 0.727, -2.313], [-7.553, 2.907, -2.313], [-1.259, 5.088, -2.313], [-1.259, 0.727, -2.313], [-3.777, 3.634, -1.799], [-5.036, 5.814, -1.799], [-5.036, 1.454, -1.799], [-1.259, 3.634, -1.799], [-2.518, 5.814, -1.799], [-2.518, 1.454, -1.799], [-6.294, 3.634, -1.799], [-7.553, 5.814, -1.799], [-7.553, 1.454, -1.799], [-3.777, 3.634, -0.257], [-5.036, 5.814, -0.257], [-5.036, 1.454, -0.257], [-1.259, 3.634, -0.257], [-2.518, 5.814, -0.257], [-2.518, 1.454, -0.257], [-6.294, 3.634, -0.257], [-7.553, 5.814, -0.257], [-7.553, 1.454, -0.257], [-2.518, 4.361, 0.257], [-3.777, 6.541, 0.257], [-3.777, 2.18, 0.257], [-7.553, 4.361, 0.257], [-1.259, 6.541, 0.257], [-1.259, 2.18, 0.257], [-5.036, 4.361, 0.257], [-6.294, 6.541, 0.257], [-6.294, 2.18, 0.257], [-2.518, 4.361, 1.799], [-3.777, 6.541, 1.799], [-3.777, 2.18, 1.799], [-7.553, 4.361, 1.799], [-1.259, 6.541, 1.799], [-1.259, 2.18, 1.799], [-5.036, 4.361, 1.799], [-6.294, 6.541, 1.799], [-6.294, 2.18, 1.799], [-1.259, 5.088, 2.313], [-1.259, 0.727, 2.313], [-2.518, 2.907, 2.313], [-6.294, 5.088, 2.313], [-6.294, 0.727, 2.313], [-7.553, 2.907, 2.313], [-3.777, 5.088, 2.313], [-3.777, 0.727, 2.313], [-5.036, 2.907, 2.313], [-1.26, 5.087, 3.855], [-1.26, 0.728, 3.855], [-2.516, 2.907, 3.855], [-6.296, 5.088, 3.855], [-6.292, 0.726, 3.855], [-7.555, 2.905, 3.855], [-3.777, 5.087, 3.856], [-3.776, 0.728, 3.855], [-5.034, 2.907, 3.856], [-3.775, 3.633, 4.369], [-6.295, 3.633, 4.366], [-1.259, 3.634, 4.372], [-5.037, 5.815, 4.368], [-7.553, 1.451, 4.367], [-7.555, 5.814, 4.371], [-2.518, 5.815, 4.368], [-2.519, 1.454, 4.371], [-5.035, 1.454, 4.37], [-3.777, 3.633, 5.913], [-5.037, 5.816, 5.912], [-7.552, 1.451, 5.91], [-1.259, 3.634, 5.916], [-2.519, 5.816, 5.911], [-6.292, 3.633, 5.909], [-7.555, 5.815, 5.914], [-5.036, 1.453, 5.912], [-2.516, 1.453, 5.914], [-7.55, 4.36, 6.424], [-3.777, 2.179, 6.425], [-2.519, 4.362, 6.425], [-6.295, 6.541, 6.428], [-5.035, 4.362, 6.425], [-3.778, 6.541, 6.427], [-1.261, 6.54, 6.428], [-6.295, 2.18, 6.425], [-1.256, 2.178, 6.424], [-7.554, 4.361, 7.967], [-2.518, 4.358, 7.968], [-5.034, 4.361, 7.968], [-3.777, 2.181, 7.968], [-6.293, 6.54, 7.97], [-3.777, 6.542, 7.969], [-1.259, 6.54, 7.971], [-1.258, 2.181, 7.967], [-6.294, 2.18, 7.967], [-2.517, 2.905, 8.482], [-3.776, 5.088, 8.481], [-3.777, 0.728, 8.48], [-6.294, 5.086, 8.48], [-7.552, 2.908, 8.479], [-1.259, 0.728, 8.48], [-6.294, 0.726, 8.481], [-1.26, 5.085, 8.482], [-5.036, 2.907, 8.481], [-3.775, 5.089, 10.034], [-3.777, 0.725, 10.032], [-6.296, 0.724, 10.032], [-1.258, 0.726, 10.032], [-1.26, 5.09, 10.034], [-2.52, 2.908, 10.033], [-7.553, 2.907, 10.031], [-5.035, 2.904, 10.034], [-6.295, 5.088, 10.033], [-2.518, 1.453, 10.513], [-1.259, 3.635, 10.514], [-7.553, 5.813, 10.52], [-5.036, 5.813, 10.519], [-3.778, 3.635, 10.519], [-7.553, 1.454, 10.518], [-2.518, 5.816, 10.523], [-5.036, 1.45, 10.518], [-6.294, 3.634, 10.516], [-7.554, 5.811, 11.625], [-5.035, 1.451, 11.622], [-1.261, 3.634, 11.619], [-3.778, 3.636, 11.624], [-2.52, 1.451, 11.618], [-5.035, 5.812, 11.624], [-7.554, 1.456, 11.623], [-2.518, 5.816, 11.628], [-6.293, 3.634, 11.621], [-7.716, 4.128, 14.954], [-7.084, 0.859, 14.954], [-2.895, 5.219, 14.953], [-4.985, 3.039, 14.949], [-2.261, 1.948, 14.952], [-5.618, 6.309, 14.949], [-7.399, 2.493, 17.064], [-8.029, 5.763, 17.064], [-5.302, 4.673, 17.063], [-4.672, 1.402, 17.062], [-1.945, 0.312, 17.063], [-2.574, 3.582, 17.063], [-7.086, 0.857, 19.324], [-2.26, 1.948, 19.323], [-4.986, 3.038, 19.324], [-7.715, 4.128, 19.324], [-2.889, 5.218, 19.323], [-5.615, 6.309, 19.324], [-7.399, 2.496, 21.47], [-2.574, 3.586, 21.469], [-5.302, 4.676, 21.47], [-8.028, 5.766, 21.47], [-1.945, 0.316, 21.469], [-4.673, 1.405, 21.47]]}}, {"contact_face": "(110)", "contact_strains_percent": [1.7, -6.6], "area_angstrom2": 43.9, "formula": "C160H16Nb36", "electron_barrier_eV": 4.76, "hole_barrier_eV": 0.53, "interface_energy_J_per_m2": 1.11, "k_mesh": [6, 4, 1], "largest_force_eV_per_angstrom": 0.249, "relaxation_settled": true, "thickest_mixed_layer_angstrom": 0.0, "contact_atoms": 36, "contact_atoms_over_3.6_angstrom_from_the_semiconductors": 36, "structure_from_the_learned_potential": {"lattice_angstrom": [[0.0, 4.361, 0.0], [-10.071, 0.0, 0.0], [-4.909, -1.447, 40.189]], "species": ["Nb", "Nb", "Nb", "Nb", "Nb", "Nb", "Nb", "Nb", "Nb", "Nb", "Nb", "Nb", "H", "H", "H", "H", "H", "H", "H", "H", "C", "C", "C", "C", "C", "C", "C", "C", "C", "C", "C", "C", "C", "C", "C", "C", "C", "C", "C", "C", "C", "C", "C", "C", "C", "C", "C", "C", "C", "C", "C", "C", "C", "C", "C", "C", "C", "C", "C", "C", "C", "C", "C", "C", "C", "C", "C", "C", "C", "C", "C", "C", "C", "C", "C", "C", "C", "C", "C", "C", "C", "C", "C", "C", "C", "C", "C", "C", "C", "C", "C", "C", "C", "C", "C", "C", "C", "C", "C", "C", "C", "C", "C", "C", "C", "C", "C", "C", "C", "C", "C", "C", "C", "C", "C", "C", "C", "C", "C", "C", "C", "C", "C", "C", "C", "C", "C", "C", "C", "C", "C", "C", "C", "C", "C", "C", "C", "C", "C", "C", "C", "C", "C", "C", "C", "C", "C", "C", "C", "C", "C", "C", "C", "C", "C", "C", "C", "C", "C", "C", "C", "C", "C", "C", "C", "C", "C", "C", "C", "C", "C", "C", "C", "C", "C", "C", "C", "C", "C", "C", "H", "H", "H", "H", "H", "H", "H", "H", "Nb", "Nb", "Nb", "Nb", "Nb", "Nb", "Nb", "Nb", "Nb", "Nb", "Nb", "Nb", "Nb", "Nb", "Nb", "Nb", "Nb", "Nb", "Nb", "Nb", "Nb", "Nb", "Nb", "Nb"], "cartesian_positions_angstrom": [[-0.916, 3.981, -15.373], [-2.595, 1.801, -15.372], [-9.309, 1.8, -15.373], [-4.273, 3.981, -15.372], [-7.63, 3.98, -15.373], [-5.952, 1.8, -15.373], [-0.913, 1.8, -13.04], [-2.592, 3.981, -13.041], [-9.306, 3.98, -13.04], [-4.27, 1.801, -13.04], [-7.627, 1.8, -13.042], [-5.948, 3.981, -13.04], [-1.252, 0.729, -9.545], [-3.77, 0.731, -9.553], [-2.514, 2.907, -9.544], [-10.072, 2.905, -9.546], [-8.813, 0.731, -9.55], [-7.546, 2.909, -9.552], [-5.032, 2.905, -9.551], [-6.291, 0.728, -9.551], [-1.254, 0.725, -8.444], [-3.777, 0.729, -8.45], [-2.518, 2.907, -8.442], [-10.067, 2.908, -8.445], [-7.547, 2.909, -8.451], [-8.808, 0.728, -8.448], [-6.292, 0.728, -8.45], [-5.035, 2.905, -8.449], [-3.779, 3.636, -7.966], [-2.514, 1.451, -7.964], [-10.067, 1.454, -7.963], [-1.257, 3.632, -7.963], [-5.035, 1.453, -7.962], [-7.549, 1.456, -7.966], [-6.289, 3.636, -7.964], [-8.807, 3.634, -7.963], [-3.776, 3.638, -6.422], [-2.515, 1.455, -6.418], [-0.0, 1.454, -6.418], [-1.258, 3.631, -6.419], [-7.556, 1.455, -6.422], [-5.032, 1.456, -6.419], [-6.292, 3.632, -6.421], [-8.811, 3.638, -6.42], [-0.001, 4.361, -5.906], [-2.516, 0.001, -5.907], [-5.036, 0.002, -5.907], [-8.813, 2.184, -5.907], [-7.55, 0.001, -5.906], [-3.774, 2.184, -5.907], [-6.295, 2.177, -5.907], [-1.258, 2.18, -5.903], [-0.002, 4.362, -4.366], [-8.816, 2.181, -4.366], [-2.521, 0.001, -4.367], [-5.035, 0.002, -4.367], [-7.558, -0.002, -4.366], [-3.778, 2.183, -4.365], [-6.294, 2.179, -4.365], [-1.262, 2.183, -4.362], [-3.777, 0.729, -3.852], [-5.037, 2.909, -3.852], [-1.262, 0.726, -3.854], [-2.522, 2.91, -3.852], [-8.814, 0.728, -3.852], [-0.001, 2.909, -3.852], [-6.297, 0.724, -3.852], [-7.555, 2.904, -3.853], [-3.777, 0.727, -2.313], [-5.036, 2.907, -2.313], [-1.259, 0.727, -2.313], [-2.518, 2.907, -2.313], [-8.812, 0.727, -2.313], [0.0, 2.907, -2.313], [-6.294, 0.727, -2.313], [-7.553, 2.907, -2.313], [-2.518, 1.454, -1.799], [-3.777, 3.634, -1.799], [0.0, 1.454, -1.799], [-1.259, 3.634, -1.799], [-7.553, 1.454, -1.799], [-8.812, 3.634, -1.799], [-5.036, 1.454, -1.799], [-6.294, 3.634, -1.799], [-2.518, 1.454, -0.257], [-3.777, 3.634, -0.257], [0.0, 1.454, -0.257], [-1.259, 3.634, -0.257], [-7.553, 1.454, -0.257], [-8.812, 3.634, -0.257], [-5.036, 1.454, -0.257], [-6.294, 3.634, -0.257], [-1.259, 2.18, 0.257], [-2.518, 4.361, 0.257], [-8.812, 2.18, 0.257], [0.0, 4.361, 0.257], [-6.294, 2.18, 0.257], [-7.553, 4.361, 0.257], [-3.777, 2.18, 0.257], [-5.036, 4.361, 0.257], [-1.259, 2.18, 1.799], [-2.518, 4.361, 1.799], [-8.812, 2.18, 1.799], [0.0, 4.361, 1.799], [-6.294, 2.18, 1.799], [-7.553, 4.361, 1.799], [-3.777, 2.18, 1.799], [-5.036, 4.361, 1.799], [0.0, 2.907, 2.313], [-1.259, 0.727, 2.313], [-7.553, 2.907, 2.313], [-8.812, 0.727, 2.313], [-5.036, 2.907, 2.313], [-6.294, 0.727, 2.313], [-2.518, 2.907, 2.313], [-3.777, 0.727, 2.313], [0.0, 2.912, 3.854], [-1.26, 0.73, 3.853], [-7.551, 2.91, 3.851], [-8.812, 0.729, 3.852], [-5.039, 2.908, 3.851], [-6.293, 0.727, 3.85], [-2.519, 2.909, 3.853], [-3.78, 0.728, 3.85], [-5.037, 1.455, 4.366], [-2.521, 1.454, 4.367], [-6.294, 3.636, 4.366], [-7.551, 1.455, 4.362], [-3.78, 3.636, 4.367], [-8.809, 3.636, 4.364], [-1.26, 3.637, 4.366], [-10.07, 1.456, 4.361], [-3.778, 3.634, 5.909], [-2.523, 1.456, 5.907], [-5.037, 1.45, 5.906], [-7.554, 1.452, 5.903], [-6.298, 3.635, 5.904], [-1.262, 3.638, 5.907], [-8.82, 3.639, 5.904], [-0.005, 1.46, 5.902], [-3.782, 2.181, 6.421], [-5.039, 4.358, 6.418], [-1.264, 2.184, 6.419], [-6.296, 2.181, 6.416], [-8.812, 2.184, 6.415], [-7.558, 4.359, 6.415], [-0.005, 4.367, 6.418], [-2.52, 4.364, 6.416], [-5.035, 4.365, 7.957], [-3.781, 2.185, 7.96], [-1.266, 2.185, 7.96], [-7.557, 4.364, 7.955], [-8.816, 2.184, 7.958], [-6.295, 2.184, 7.956], [-2.519, 0.001, 7.956], [-10.076, 0.001, 7.958], [-5.038, 2.912, 8.474], [-6.296, 0.728, 8.472], [-8.817, 0.729, 8.474], [-3.775, 0.73, 8.472], [-2.524, 2.91, 8.474], [-7.554, 2.91, 8.474], [-0.006, 2.909, 8.475], [-1.262, 0.732, 8.471], [-3.777, 0.731, 10.016], [-5.038, 2.913, 10.016], [-6.299, 0.733, 10.017], [-0.008, 2.911, 10.022], [-8.818, 0.73, 10.019], [-2.521, 2.908, 10.017], [-7.557, 2.911, 10.018], [-1.269, 0.727, 10.015], [-10.081, 1.454, 10.505], [-2.521, 1.458, 10.503], [-5.038, 1.456, 10.505], [-8.816, 3.635, 10.506], [-3.776, 3.639, 10.505], [-1.267, 3.638, 10.505], [-6.299, 3.639, 10.503], [-7.558, 1.457, 10.5], [-0.006, 1.458, 11.608], [-5.037, 1.456, 11.608], [-1.257, 3.639, 11.606], [-2.518, 1.46, 11.605], [-3.775, 3.639, 11.607], [-8.818, 3.631, 11.608], [-7.563, 1.454, 11.601], [-6.308, 3.642, 11.605], [-2.501, 2.533, 15.123], [-4.179, 0.353, 15.124], [-0.823, 0.353, 15.123], [-9.216, 2.533, 15.124], [-5.857, 2.533, 15.125], [-7.537, 0.352, 15.126], [-2.485, 0.351, 17.452], [-4.164, 2.531, 17.452], [-0.807, 2.531, 17.452], [-5.842, 0.35, 17.453], [-9.199, 0.35, 17.452], [-7.521, 2.53, 17.453], [-5.832, 2.53, 19.91], [-7.51, 0.349, 19.911], [-9.189, 2.53, 19.91], [-0.796, 0.349, 19.91], [-2.475, 2.53, 19.91], [-4.153, 0.349, 19.91], [-7.506, 2.53, 22.362], [-9.185, 0.349, 22.362], [-0.793, 2.53, 22.362], [-2.471, 0.349, 22.362], [-4.15, 2.53, 22.362], [-5.828, 0.35, 22.362]]}, "structure_relaxed_in_r2scan": {"lattice_angstrom": [[0.0, 4.361, 0.0], [-10.071, 0.0, 0.0], [-4.92, -1.451, 40.073]], "species": ["Nb", "Nb", "Nb", "Nb", "Nb", "Nb", "Nb", "Nb", "Nb", "Nb", "Nb", "Nb", "H", "H", "H", "H", "H", "H", "H", "H", "C", "C", "C", "C", "C", "C", "C", "C", "C", "C", "C", "C", "C", "C", "C", "C", "C", "C", "C", "C", "C", "C", "C", "C", "C", "C", "C", "C", "C", "C", "C", "C", "C", "C", "C", "C", "C", "C", "C", "C", "C", "C", "C", "C", "C", "C", "C", "C", "C", "C", "C", "C", "C", "C", "C", "C", "C", "C", "C", "C", "C", "C", "C", "C", "C", "C", "C", "C", "C", "C", "C", "C", "C", "C", "C", "C", "C", "C", "C", "C", "C", "C", "C", "C", "C", "C", "C", "C", "C", "C", "C", "C", "C", "C", "C", "C", "C", "C", "C", "C", "C", "C", "C", "C", "C", "C", "C", "C", "C", "C", "C", "C", "C", "C", "C", "C", "C", "C", "C", "C", "C", "C", "C", "C", "C", "C", "C", "C", "C", "C", "C", "C", "C", "C", "C", "C", "C", "C", "C", "C", "C", "C", "C", "C", "C", "C", "C", "C", "C", "C", "C", "C", "C", "C", "C", "C", "C", "C", "C", "C", "H", "H", "H", "H", "H", "H", "H", "H", "Nb", "Nb", "Nb", "Nb", "Nb", "Nb", "Nb", "Nb", "Nb", "Nb", "Nb", "Nb", "Nb", "Nb", "Nb", "Nb", "Nb", "Nb", "Nb", "Nb", "Nb", "Nb", "Nb", "Nb"], "cartesian_positions_angstrom": [[-0.915, 3.981, -15.32], [-2.593, 1.801, -15.32], [-9.307, 1.801, -15.321], [-4.272, 3.981, -15.321], [-7.629, 3.981, -15.321], [-5.95, 1.801, -15.321], [-0.913, 1.801, -13.001], [-2.592, 3.982, -13.001], [-9.306, 3.981, -13.001], [-4.27, 1.801, -13.001], [-7.627, 1.801, -13.002], [-5.948, 3.981, -13.001], [-1.253, 0.724, -9.571], [-3.782, 0.719, -9.573], [-2.519, 2.908, -9.57], [-10.05, 2.908, -9.571], [-8.796, 0.72, -9.571], [-7.541, 2.906, -9.567], [-5.037, 2.904, -9.573], [-6.29, 0.717, -9.568], [-1.253, 0.726, -8.466], [-3.772, 0.724, -8.469], [-2.514, 2.907, -8.466], [-10.061, 2.905, -8.467], [-7.545, 2.902, -8.463], [-8.803, 0.724, -8.467], [-6.29, 0.722, -8.464], [-5.028, 2.904, -8.469], [-3.772, 3.633, -7.977], [-2.514, 1.452, -7.981], [-10.062, 1.451, -7.981], [-1.252, 3.631, -7.982], [-5.031, 1.452, -7.982], [-7.547, 1.45, -7.977], [-6.287, 3.63, -7.979], [-8.803, 3.632, -7.98], [-3.782, 3.634, -6.424], [-2.52, 1.453, -6.429], [-0.002, 1.453, -6.429], [-1.262, 3.633, -6.43], [-7.553, 1.454, -6.424], [-5.039, 1.454, -6.43], [-6.298, 3.635, -6.425], [-8.815, 3.634, -6.427], [-0.004, 4.361, -5.915], [-2.521, -0.001, -5.916], [-5.04, 0.003, -5.914], [-8.814, 2.18, -5.915], [-7.557, 0.001, -5.913], [-3.779, 2.179, -5.915], [-6.295, 2.182, -5.913], [-1.261, 2.18, -5.914], [-0.004, 4.364, -4.37], [-8.815, 2.181, -4.371], [-2.521, 0.003, -4.371], [-5.041, 0.001, -4.37], [-7.557, -0.0, -4.369], [-3.782, 2.18, -4.37], [-6.298, 2.18, -4.369], [-1.263, 2.183, -4.369], [-3.782, 0.727, -3.856], [-5.04, 2.908, -3.858], [-1.263, 0.731, -3.855], [-2.524, 2.909, -3.857], [-8.815, 0.729, -3.856], [-0.003, 2.909, -3.858], [-6.3, 0.729, -3.856], [-7.556, 2.907, -3.858], [-3.777, 0.727, -2.313], [-5.036, 2.907, -2.313], [-1.259, 0.727, -2.313], [-2.518, 2.907, -2.313], [-8.812, 0.727, -2.313], [0.0, 2.907, -2.313], [-6.294, 0.727, -2.313], [-7.553, 2.907, -2.313], [-2.518, 1.454, -1.799], [-3.777, 3.634, -1.799], [0.0, 1.454, -1.799], [-1.259, 3.634, -1.799], [-7.553, 1.454, -1.799], [-8.812, 3.634, -1.799], [-5.036, 1.454, -1.799], [-6.294, 3.634, -1.799], [-2.518, 1.454, -0.257], [-3.777, 3.634, -0.257], [0.0, 1.454, -0.257], [-1.259, 3.634, -0.257], [-7.553, 1.454, -0.257], [-8.812, 3.634, -0.257], [-5.036, 1.454, -0.257], [-6.294, 3.634, -0.257], [-1.259, 2.18, 0.257], [-2.518, 4.361, 0.257], [-8.812, 2.18, 0.257], [0.0, 4.361, 0.257], [-6.294, 2.18, 0.257], [-7.553, 4.361, 0.257], [-3.777, 2.18, 0.257], [-5.036, 4.361, 0.257], [-1.259, 2.18, 1.799], [-2.518, 4.361, 1.799], [-8.812, 2.18, 1.799], [0.0, 4.361, 1.799], [-6.294, 2.18, 1.799], [-7.553, 4.361, 1.799], [-3.777, 2.18, 1.799], [-5.036, 4.361, 1.799], [0.0, 2.907, 2.313], [-1.259, 0.727, 2.313], [-7.553, 2.907, 2.313], [-8.812, 0.727, 2.313], [-5.036, 2.907, 2.313], [-6.294, 0.727, 2.313], [-2.518, 2.907, 2.313], [-3.777, 0.727, 2.313], [-0.001, 2.904, 3.857], [-1.26, 0.725, 3.858], [-7.556, 2.908, 3.858], [-8.816, 0.725, 3.858], [-5.036, 2.909, 3.858], [-6.296, 0.729, 3.858], [-2.52, 2.907, 3.855], [-3.778, 0.726, 3.86], [-5.037, 1.456, 4.372], [-2.518, 1.456, 4.371], [-6.296, 3.635, 4.37], [-7.558, 1.454, 4.372], [-3.776, 3.633, 4.371], [-8.816, 3.632, 4.372], [-1.26, 3.631, 4.369], [-10.074, 1.453, 4.374], [-3.775, 3.631, 5.914], [-2.518, 1.453, 5.915], [-5.036, 1.453, 5.916], [-7.555, 1.452, 5.916], [-6.293, 3.631, 5.916], [-1.258, 3.632, 5.914], [-8.811, 3.631, 5.916], [-0.0, 1.454, 5.915], [-3.778, 2.178, 6.43], [-5.033, 4.36, 6.43], [-1.259, 2.178, 6.428], [-6.295, 2.177, 6.429], [-8.813, 2.178, 6.428], [-7.552, 4.361, 6.432], [0.001, 4.362, 6.43], [-2.518, 4.36, 6.43], [-5.037, 4.358, 7.975], [-3.773, 2.172, 7.975], [-1.254, 2.174, 7.971], [-7.554, 4.356, 7.975], [-8.806, 2.176, 7.971], [-6.29, 2.176, 7.972], [-2.52, -0.002, 7.974], [-10.07, -0.007, 7.974], [-5.032, 2.904, 8.482], [-6.297, 0.725, 8.482], [-8.812, 0.723, 8.481], [-3.779, 0.721, 8.487], [-2.514, 2.903, 8.483], [-7.548, 2.903, 8.482], [0.006, 2.9, 8.482], [-1.26, 0.72, 8.486], [-3.778, 0.722, 10.038], [-5.037, 2.9, 10.036], [-6.291, 0.721, 10.035], [-0.001, 2.905, 10.032], [-8.81, 0.722, 10.033], [-2.523, 2.904, 10.038], [-7.553, 2.903, 10.036], [-1.259, 0.725, 10.038], [-10.069, 1.452, 10.518], [-2.521, 1.45, 10.525], [-5.034, 1.449, 10.521], [-8.813, 3.63, 10.518], [-3.782, 3.63, 10.522], [-1.261, 3.63, 10.519], [-6.294, 3.63, 10.52], [-7.55, 1.448, 10.52], [0.0, 1.448, 11.622], [-5.038, 1.451, 11.625], [-1.271, 3.629, 11.623], [-2.53, 1.453, 11.63], [-3.79, 3.627, 11.625], [-8.805, 3.63, 11.621], [-7.543, 1.454, 11.624], [-6.29, 3.632, 11.623], [-2.487, 2.53, 15.118], [-4.166, 0.35, 15.119], [-0.809, 0.35, 15.118], [-9.202, 2.53, 15.118], [-5.844, 2.53, 15.118], [-7.523, 0.349, 15.119], [-2.485, 0.35, 17.438], [-4.163, 2.53, 17.438], [-0.806, 2.53, 17.438], [-5.842, 0.35, 17.438], [-9.199, 0.35, 17.438], [-7.52, 2.53, 17.438], [-5.839, 2.53, 19.877], [-7.518, 0.349, 19.877], [-9.196, 2.53, 19.877], [-0.804, 0.349, 19.877], [-2.482, 2.53, 19.877], [-4.16, 0.349, 19.877], [-7.516, 2.53, 22.315], [-9.194, 0.349, 22.314], [-0.802, 2.53, 22.314], [-2.48, 0.349, 22.314], [-4.158, 2.53, 22.314], [-5.837, 0.349, 22.315]]}}, {"contact_face": "(110)", "contact_strains_percent": [6.7, -6.6], "area_angstrom2": 38.4, "formula": "C154H14Nb30", "electron_barrier_eV": 4.75, "hole_barrier_eV": 0.55, "interface_energy_J_per_m2": 1.19, "k_mesh": [6, 4, 1], "largest_force_eV_per_angstrom": 0.173, "relaxation_settled": true, "thickest_mixed_layer_angstrom": 0.0, "contact_atoms": 30, "contact_atoms_over_3.6_angstrom_from_the_semiconductors": 30, "structure_from_the_learned_potential": {"lattice_angstrom": [[0.0, 4.361, 0.0], [-8.812, -2.18, 0.0], [0.34, -0.708, 41.968]], "species": ["Nb", "Nb", "Nb", "Nb", "Nb", "Nb", "Nb", "Nb", "Nb", "Nb", "H", "H", "H", "H", "H", "H", "H", "C", "C", "C", "C", "C", "C", "C", "C", "C", "C", "C", "C", "C", "C", "C", "C", "C", "C", "C", "C", "C", "C", "C", "C", "C", "C", "C", "C", "C", "C", "C", "C", "C", "C", "C", "C", "C", "C", "C", "C", "C", "C", "C", "C", "C", "C", "C", "C", "C", "C", "C", "C", "C", "C", "C", "C", "C", "C", "C", "C", "C", "C", "C", "C", "C", "C", "C", "C", "C", "C", "C", "C", "C", "C", "C", "C", "C", "C", "C", "C", "C", "C", "C", "C", "C", "C", "C", "C", "C", "C", "C", "C", "C", "C", "C", "C", "C", "C", "C", "C", "C", "C", "C", "C", "C", "C", "C", "C", "C", "C", "C", "C", "C", "C", "C", "C", "C", "C", "C", "C", "C", "C", "C", "C", "C", "C", "C", "C", "C", "C", "C", "C", "C", "C", "C", "C", "C", "C", "C", "C", "C", "C", "C", "C", "C", "C", "C", "C", "C", "C", "C", "C", "C", "C", "H", "H", "H", "H", "H", "H", "H", "Nb", "Nb", "Nb", "Nb", "Nb", "Nb", "Nb", "Nb", "Nb", "Nb", "Nb", "Nb", "Nb", "Nb", "Nb", "Nb", "Nb", "Nb", "Nb", "Nb"], "cartesian_positions_angstrom": [[-6.056, 1.057, -17.354], [-7.818, -1.123, -17.354], [-4.294, 3.237, -17.354], [-0.768, 3.237, -17.354], [-2.531, 1.057, -17.354], [-7.812, 1.058, -15.081], [-0.761, 1.058, -15.081], [-4.287, 1.058, -15.081], [-6.049, -1.123, -15.081], [-2.524, 3.239, -15.082], [-1.258, 2.182, -11.608], [-8.808, -2.177, -11.609], [-2.52, -0.0, -11.604], [-7.546, 0.002, -11.601], [-5.034, 0.004, -11.602], [-3.781, 2.183, -11.607], [-6.291, 2.184, -11.601], [-1.258, 2.181, -10.506], [-2.519, 0.003, -10.502], [0.001, 0.002, -10.507], [-7.554, -0.001, -10.499], [-5.033, 0.002, -10.5], [-3.776, 2.185, -10.505], [-6.293, 2.179, -10.5], [-3.777, 0.732, -10.018], [-6.294, 0.725, -10.017], [-7.551, -1.456, -10.018], [-2.516, 2.909, -10.02], [-1.257, 0.727, -10.02], [-8.812, 0.729, -10.019], [-5.035, 2.908, -10.019], [-1.26, 0.73, -8.476], [-2.516, 2.914, -8.476], [-7.555, -1.453, -8.473], [-5.039, 2.911, -8.473], [-8.809, 0.728, -8.474], [-3.775, 0.728, -8.472], [-6.293, 0.728, -8.47], [-3.778, -0.726, -7.96], [-5.034, 1.457, -7.961], [-6.298, -0.726, -7.958], [-1.255, 3.637, -7.961], [-2.517, 1.46, -7.961], [-0.001, 1.455, -7.958], [-7.552, 1.455, -7.959], [-2.516, 1.45, -6.42], [-3.778, -0.725, -6.42], [-5.035, 1.454, -6.419], [-8.813, -0.725, -6.417], [-6.298, -0.721, -6.418], [-1.257, 3.632, -6.421], [-7.554, 1.458, -6.418], [-3.774, 2.182, -5.908], [-5.036, 0.001, -5.906], [-6.294, 2.184, -5.909], [-2.515, -0.005, -5.904], [-7.556, 0.005, -5.903], [-1.261, 2.18, -5.902], [-8.815, -2.179, -5.904], [-5.04, 0.001, -4.366], [-3.774, 2.181, -4.368], [-6.29, 2.182, -4.369], [-2.518, 0.004, -4.365], [-7.556, -0.0, -4.364], [-1.26, 2.18, -4.363], [-8.809, 2.182, -4.365], [-5.032, 2.908, -3.851], [-2.517, 2.91, -3.853], [-3.78, 0.727, -3.852], [-8.814, 0.728, -3.852], [-1.256, 0.726, -3.852], [-6.298, 0.729, -3.852], [-7.549, -1.454, -3.852], [-5.036, 2.907, -2.313], [-2.518, 2.907, -2.313], [-3.777, 0.727, -2.313], [-8.812, 0.727, -2.313], [-1.259, 0.727, -2.313], [-6.294, 0.727, -2.313], [-7.553, -1.454, -2.313], [-3.777, -0.727, -1.799], [-1.259, 3.634, -1.799], [-2.518, 1.454, -1.799], [-7.553, 1.454, -1.799], [0.0, 1.454, -1.799], [-5.036, 1.454, -1.799], [-6.294, -0.727, -1.799], [-3.777, -0.727, -0.257], [-1.259, 3.634, -0.257], [-2.518, 1.454, -0.257], [-7.553, 1.454, -0.257], [0.0, 1.454, -0.257], [-5.036, 1.454, -0.257], [-6.294, -0.727, -0.257], [-2.518, 0.0, 0.257], [0.0, 4.361, 0.257], [-1.259, 2.18, 0.257], [-6.294, 2.18, 0.257], [-7.553, 0.0, 0.257], [-3.777, 2.18, 0.257], [-5.036, 0.0, 0.257], [-2.518, 0.0, 1.799], [0.0, 4.361, 1.799], [-1.259, 2.18, 1.799], [-6.294, 2.18, 1.799], [-7.553, 0.0, 1.799], [-3.777, 2.18, 1.799], [-5.036, 0.0, 1.799], [-1.259, 0.727, 2.313], [-7.553, -1.454, 2.313], [-8.812, 0.727, 2.313], [-5.036, 2.907, 2.313], [-6.294, 0.727, 2.313], [-2.518, 2.907, 2.313], [-3.777, 0.727, 2.313], [-1.257, 0.728, 3.852], [-7.553, -1.455, 3.852], [-8.811, 0.725, 3.851], [-5.035, 2.908, 3.852], [-6.295, 0.724, 3.851], [-2.515, 2.908, 3.853], [-3.776, 0.727, 3.853], [-2.517, 1.454, 4.365], [-3.776, -0.727, 4.365], [-1.256, 3.635, 4.365], [-5.037, 1.454, 4.365], [-6.295, -0.728, 4.366], [0.002, 1.453, 4.366], [-7.553, 1.452, 4.364], [-2.517, 1.454, 5.905], [-3.776, -0.725, 5.904], [-1.259, 3.632, 5.904], [-5.036, 1.457, 5.905], [-8.813, -0.727, 5.904], [-6.295, -0.722, 5.905], [-7.553, 1.453, 5.904], [-6.296, 2.185, 6.416], [-3.776, 2.182, 6.418], [-5.035, 0.002, 6.417], [-8.812, 2.18, 6.418], [-1.258, 2.179, 6.421], [-2.516, 0.0, 6.418], [-7.556, -0.0, 6.421], [-5.034, -0.002, 7.958], [-6.291, 2.178, 7.957], [-3.775, 2.178, 7.959], [-7.551, 0.001, 7.962], [-8.811, 2.179, 7.959], [-2.518, 0.001, 7.959], [-1.261, 2.181, 7.962], [-5.033, 2.906, 8.472], [-6.29, 0.726, 8.475], [-7.55, -1.455, 8.471], [-1.258, 0.726, 8.472], [-3.777, 0.725, 8.473], [-2.52, 2.909, 8.473], [-8.812, 0.725, 8.474], [-8.812, 0.728, 10.018], [-6.298, 0.727, 10.02], [-7.555, -1.45, 10.017], [-1.258, 0.728, 10.016], [-3.776, 0.726, 10.018], [-5.037, 2.906, 10.018], [-2.515, 2.906, 10.017], [-8.813, -0.725, 10.506], [-6.295, -0.727, 10.503], [-5.037, 1.452, 10.5], [-1.259, 3.635, 10.503], [-2.517, 1.452, 10.503], [-3.776, -0.729, 10.498], [-7.555, 1.458, 10.504], [-8.812, -0.725, 11.607], [-6.295, -0.724, 11.604], [-5.037, 1.452, 11.601], [-1.259, 3.634, 11.605], [-2.52, 1.452, 11.604], [-3.777, -0.73, 11.598], [-7.552, 1.459, 11.605], [-7.525, -1.828, 15.118], [-5.763, 0.352, 15.118], [-2.238, 0.352, 15.118], [-0.475, 2.533, 15.118], [-4.001, 2.532, 15.118], [-7.506, 0.35, 17.388], [-0.457, 0.349, 17.389], [-3.981, 0.349, 17.388], [-5.744, 2.53, 17.388], [-2.219, 2.529, 17.388], [-5.73, 0.347, 19.805], [-7.492, -1.833, 19.805], [-0.442, 2.528, 19.805], [-2.205, 0.347, 19.805], [-3.967, 2.527, 19.805], [-7.485, 0.346, 22.2], [-0.435, 0.346, 22.2], [-2.197, 2.527, 22.2], [-3.96, 0.346, 22.2], [-5.722, 2.527, 22.2]]}, "structure_relaxed_in_r2scan": {"lattice_angstrom": [[0.0, 4.361, 0.0], [-8.812, -2.18, 0.0], [0.316, -0.708, 41.912]], "species": ["Nb", "Nb", "Nb", "Nb", "Nb", "Nb", "Nb", "Nb", "Nb", "Nb", "H", "H", "H", "H", "H", "H", "H", "C", "C", "C", "C", "C", "C", "C", "C", "C", "C", "C", "C", "C", "C", "C", "C", "C", "C", "C", "C", "C", "C", "C", "C", "C", "C", "C", "C", "C", "C", "C", "C", "C", "C", "C", "C", "C", "C", "C", "C", "C", "C", "C", "C", "C", "C", "C", "C", "C", "C", "C", "C", "C", "C", "C", "C", "C", "C", "C", "C", "C", "C", "C", "C", "C", "C", "C", "C", "C", "C", "C", "C", "C", "C", "C", "C", "C", "C", "C", "C", "C", "C", "C", "C", "C", "C", "C", "C", "C", "C", "C", "C", "C", "C", "C", "C", "C", "C", "C", "C", "C", "C", "C", "C", "C", "C", "C", "C", "C", "C", "C", "C", "C", "C", "C", "C", "C", "C", "C", "C", "C", "C", "C", "C", "C", "C", "C", "C", "C", "C", "C", "C", "C", "C", "C", "C", "C", "C", "C", "C", "C", "C", "C", "C", "C", "C", "C", "C", "C", "C", "C", "C", "C", "C", "H", "H", "H", "H", "H", "H", "H", "Nb", "Nb", "Nb", "Nb", "Nb", "Nb", "Nb", "Nb", "Nb", "Nb", "Nb", "Nb", "Nb", "Nb", "Nb", "Nb", "Nb", "Nb", "Nb", "Nb"], "cartesian_positions_angstrom": [[-6.054, 1.056, -17.344], [-7.817, -1.124, -17.344], [-4.292, 3.237, -17.344], [-0.767, 3.237, -17.344], [-2.53, 1.056, -17.344], [-7.817, 1.056, -15.062], [-0.767, 1.057, -15.063], [-4.292, 1.056, -15.063], [-6.055, -1.124, -15.063], [-2.53, 3.237, -15.062], [-1.262, 2.186, -11.623], [-8.811, -2.174, -11.623], [-2.524, 0.003, -11.625], [-7.547, 0.002, -11.624], [-5.038, -0.003, -11.622], [-3.789, 2.182, -11.623], [-6.296, 2.184, -11.621], [-1.261, 2.183, -10.519], [-2.52, -0.0, -10.52], [-0.001, 0.005, -10.519], [-7.554, 0.005, -10.519], [-5.037, 0.0, -10.518], [-3.781, 2.18, -10.518], [-6.298, 2.184, -10.516], [-3.778, 0.727, -10.03], [-6.295, 0.73, -10.031], [-7.556, -1.448, -10.031], [-2.522, 2.907, -10.031], [-1.262, 0.729, -10.031], [-8.814, 0.731, -10.03], [-5.038, 2.908, -10.03], [-1.262, 0.729, -8.481], [-2.519, 2.908, -8.482], [-7.553, -1.454, -8.48], [-5.036, 2.905, -8.479], [-8.813, 0.728, -8.481], [-3.78, 0.726, -8.48], [-6.295, 0.726, -8.48], [-3.778, -0.727, -7.967], [-5.038, 1.453, -7.968], [-6.294, -0.727, -7.97], [-1.26, 3.636, -7.966], [-2.522, 1.455, -7.968], [-0.001, 1.454, -7.97], [-7.554, 1.454, -7.969], [-2.518, 1.452, -6.424], [-3.779, -0.728, -6.424], [-5.038, 1.453, -6.425], [-8.811, -0.726, -6.427], [-6.296, -0.726, -6.427], [-1.258, 3.634, -6.423], [-7.552, 1.453, -6.425], [-3.778, 2.179, -5.911], [-5.038, -0.001, -5.91], [-6.295, 2.182, -5.91], [-2.519, -0.002, -5.911], [-7.554, 0.001, -5.908], [-1.259, 2.18, -5.911], [-8.811, -2.18, -5.913], [-5.036, 0.001, -4.366], [-3.775, 2.179, -4.368], [-6.296, 2.179, -4.368], [-2.517, -0.0, -4.368], [-7.555, -0.001, -4.366], [-1.259, 2.181, -4.37], [-8.811, 2.181, -4.371], [-5.035, 2.906, -3.856], [-2.517, 2.907, -3.854], [-3.776, 0.726, -3.854], [-8.814, 0.728, -3.856], [-1.258, 0.728, -3.856], [-6.297, 0.726, -3.854], [-7.554, -1.454, -3.854], [-5.036, 2.907, -2.313], [-2.518, 2.907, -2.313], [-3.777, 0.727, -2.313], [-8.812, 0.727, -2.313], [-1.259, 0.727, -2.313], [-6.294, 0.727, -2.313], [-7.553, -1.454, -2.313], [-3.777, -0.727, -1.799], [-1.259, 3.634, -1.799], [-2.518, 1.454, -1.799], [-7.553, 1.454, -1.799], [0.0, 1.454, -1.799], [-5.036, 1.454, -1.799], [-6.294, -0.727, -1.799], [-3.777, -0.727, -0.257], [-1.259, 3.634, -0.257], [-2.518, 1.454, -0.257], [-7.553, 1.454, -0.257], [0.0, 1.454, -0.257], [-5.036, 1.454, -0.257], [-6.294, -0.727, -0.257], [-2.518, 0.0, 0.257], [0.0, 4.361, 0.257], [-1.259, 2.18, 0.257], [-6.294, 2.18, 0.257], [-7.553, 0.0, 0.257], [-3.777, 2.18, 0.257], [-5.036, 0.0, 0.257], [-2.518, 0.0, 1.799], [0.0, 4.361, 1.799], [-1.259, 2.18, 1.799], [-6.294, 2.18, 1.799], [-7.553, 0.0, 1.799], [-3.777, 2.18, 1.799], [-5.036, 0.0, 1.799], [-1.259, 0.727, 2.313], [-7.553, -1.454, 2.313], [-8.812, 0.727, 2.313], [-5.036, 2.907, 2.313], [-6.294, 0.727, 2.313], [-2.518, 2.907, 2.313], [-3.777, 0.727, 2.313], [-1.26, 0.726, 3.855], [-7.553, -1.455, 3.853], [-8.812, 0.726, 3.855], [-5.034, 2.907, 3.854], [-6.294, 0.727, 3.855], [-2.516, 2.907, 3.855], [-3.775, 0.726, 3.855], [-2.518, 1.454, 4.369], [-3.776, -0.727, 4.369], [-1.258, 3.634, 4.37], [-5.035, 1.453, 4.368], [-6.295, -0.728, 4.367], [0.0, 1.452, 4.368], [-7.553, 1.454, 4.369], [-2.516, 1.452, 5.911], [-3.776, -0.727, 5.911], [-1.256, 3.631, 5.912], [-5.035, 1.454, 5.911], [-8.811, -0.728, 5.91], [-6.294, -0.726, 5.91], [-7.552, 1.454, 5.911], [-6.294, 2.181, 6.424], [-3.775, 2.18, 6.424], [-5.035, -0.0, 6.424], [-8.811, 2.18, 6.426], [-1.257, 2.178, 6.427], [-2.516, -0.002, 6.425], [-7.553, 0.0, 6.426], [-5.032, -0.001, 7.968], [-6.292, 2.178, 7.968], [-3.776, 2.18, 7.967], [-7.552, -0.001, 7.97], [-8.81, 2.181, 7.97], [-2.517, -0.001, 7.968], [-1.258, 2.18, 7.97], [-5.035, 2.906, 8.479], [-6.291, 0.725, 8.48], [-7.55, -1.454, 8.481], [-1.258, 0.726, 8.482], [-3.775, 0.728, 8.481], [-2.518, 2.907, 8.482], [-8.811, 0.726, 8.483], [-8.808, 0.724, 10.033], [-6.292, 0.727, 10.031], [-7.551, -1.455, 10.03], [-1.255, 0.723, 10.031], [-3.775, 0.727, 10.031], [-5.034, 2.908, 10.029], [-2.516, 2.905, 10.032], [-8.809, -0.73, 10.523], [-6.293, -0.726, 10.519], [-5.034, 1.455, 10.517], [-1.256, 3.63, 10.52], [-2.514, 1.452, 10.518], [-3.775, -0.726, 10.518], [-7.55, 1.453, 10.521], [-8.809, -0.73, 11.628], [-6.289, -0.724, 11.623], [-5.034, 1.454, 11.621], [-1.257, 3.628, 11.624], [-2.517, 1.453, 11.622], [-3.776, -0.724, 11.622], [-7.547, 1.449, 11.625], [-7.502, -1.832, 15.112], [-5.739, 0.348, 15.112], [-2.214, 0.348, 15.112], [-0.452, 2.529, 15.112], [-3.977, 2.529, 15.112], [-7.502, 0.349, 17.394], [-0.452, 0.349, 17.394], [-3.977, 0.349, 17.394], [-5.739, 2.529, 17.394], [-2.214, 2.529, 17.394], [-5.739, 0.349, 19.78], [-7.501, -1.832, 19.78], [-0.452, 2.529, 19.78], [-2.214, 0.349, 19.78], [-3.976, 2.529, 19.78], [-7.501, 0.349, 22.183], [-0.451, 0.349, 22.183], [-2.214, 2.529, 22.183], [-3.976, 0.349, 22.183], [-5.739, 2.529, 22.183]]}}], "notes_on_the_results": {"notes": ["at hole barriers under 0.59 eV the Fermi level is inside r²SCAN's own valence band, whose holes may hold the barrier up"]}, "run_times": ["structure search with the learned potential PET-MAD, 4 runs (198 to 252 atoms): 1,140 to 1,912 s each on 16 vCPUs (AMD EPYC).", "r²SCAN relaxation in our DFT code, 3 runs (198 to 252 atoms): 213 to 488 s each on 16 vCPUs (Intel Xeon).", "r²SCAN single point in our DFT code, 3 runs (198 to 252 atoms): 697 to 1,004 s each on 16 vCPUs (Intel Xeon)."]}